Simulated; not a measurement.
{"formula": "Tl2Cu3PdF12", "space_group": "C2", "property": "altermagnetism and spin splitting", "method": {"name": "r²SCAN+U (U = 3 eV on Cu)", "program": "dft", "known_error": "Its classing of a given order agreed with a second analysis for all 137 antiferromagnets in our tests, so it is as sure as the calculated order and structure."}, "notes": ["These values belong to the calculated collinear order, which may well not be the real one, and another order would have others.", "The values leave out spin–orbit coupling.", "The remaining notes are on the crystal's structure and ground state.", "The crystal's structure is within 0.1 Å of space group C2/m.", "In our tests on five chlorides and bromides, the gap in r²SCAN with a U was up to 1.5 eV too narrow. We have tested no fluoride, whose gap may be several eV too narrow.", "r²SCAN+U can choose the wrong magnetic order, or give one to a crystal that really has none.", "Where Cu is beyond divalent, the gap and the moments can be false: r²SCAN with a U gave both to LaCuO₃, whose films are paramagnetic metals (Wang et al., arXiv:2504.07369, 2025)."], "values": {"is_altermagnet": false, "largest_spin_moment_within_a_sphere_μB": 0.81}, "structure": {"cell": {"a": 12.101, "b": 7.1, "c": 7.751, "beta": 121.89}, "sites": [["Tl", "4c", 0.1383, 0, 0.3049], ["Cu", "2a", 0, 0.501, 0], ["Cu", "4c", 0.2497, 0.2521, 0.0003], ["Pd", "2b", 0, 0.5018, 0.5], ["F", "4c", 0.0734, 0.5019, 0.3328], ["F", "4c", 0.1243, 0.6954, 0.0678], ["F", "4c", 0.1247, 0.3055, 0.0721], ["F", "4c", 0.1253, 0.3113, 0.6621], ["F", "4c", 0.1251, 0.6923, 0.6617], ["F", "4c", 0.1829, 0.0017, 0.9542]], "relaxed_in": "r²SCAN+U (U = 3 eV on Cu)", "starting_structure": "a calculated one from the Alexandria database"}, "ground_state": {"method": "r²SCAN+U", "program": "dft", "energy_above_hull_meV_per_atom": 28, "magnetic_order": "antiferromagnetic"}, "notes_on_the_results": {"notes": ["In the calculated order, spins are parallel out to 3.50 Å, and opposed in all of the Cu1–Cu2 pairs at 3.52 Å and in all of the Cu2–Cu2 pairs at 3.55 Å. An element's sites are numbered as they come in the structure. The real crystal's pattern can be another.", "It isn't an altermagnet, since a translation takes one spin's atoms to the other's, which makes the two spins' bands the same at every k-point. None of the orders that were searched is one.", "The remaining notes are on the crystal's structure and ground state.", "The crystal's relaxation began in space group R-3m with 18 atoms in the primitive cell, and didn't keep that symmetry."]}}